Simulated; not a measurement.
{"formula": "ZrTeSeS", "space_group": "P2_1/m", "property": "electric field gradients and quadrupole couplings", "method": {"name": "r²SCAN+rVV10", "program": "dft", "known_error": "In our tests on 74 crystals, 83 quadrupole couplings of various elements lay typically 10% from the measured ones, and within 25% four times in five, though small ones can be far off."}, "notes": ["The gradients are for atoms at rest. Vzz is the tensor's principal value of largest size. A coupling is the size of eQVzz/h, for the isotope's tabulated quadrupole moment Q (Stone, IAEA, INDC(NDS)-0833, 2021).", "Spin–orbit coupling is left out, which can move the gradients at and beside Te. In our tests it moved some heavy elements' by next to nothing, and Bi's in Bi₂Se₃ by over half."], "caution": "Some of these results are doubtful; see the notes after them.", "structure": {"cell": {"a": 5.348, "b": 3.793, "c": 10.307, "beta": 110.14}, "sites": [["Zr", "2e", 0.1514, 0.25, 0.3605], ["Te", "2e", 0.2103, 0.25, 0.8473], ["Se", "2e", 0.7045, 0.25, 0.7935], ["S", "2e", 0.725, 0.25, 0.455]], "relaxed_in": "r²SCAN+rVV10", "starting_structure": "a calculated one from the Open Quantum Materials Database"}, "values": {"sites": {"Zr": {"Vzz_1e21_V_per_m2": 2.9, "asymmetry": 0.68, "isotope": "91Zr", "quadrupole_coupling_size_MHz": 12.3, "highest_NQR_line_MHz": 3.44}, "Te": {"Vzz_1e21_V_per_m2": 80.0, "asymmetry": 0.03}, "Se": {"Vzz_1e21_V_per_m2": 32.4, "asymmetry": 0.02}, "S": {"Vzz_1e21_V_per_m2": 1.57, "asymmetry": 0.99, "isotope": "33S", "quadrupole_coupling_size_MHz": 2.63, "highest_NQR_line_MHz": 1.52}}}, "ground_state": {"method": "r²SCAN+rVV10", "program": "dft", "energy_above_hull_meV_per_atom": 53, "magnetic_order": "none"}, "notes_on_the_results": {"notes": ["By Löwdin's projections, S's p orbital along the axis of Vzz holds 1.57 electrons, and the two across it 1.57 each on average. These counts move charge from anions to cations, so they compare only between sites with like neighbours, and to about 0.03 electron. In our tests an imbalance of under 0.2 electron followed the gradient poorly.", "At Zr, Te and Se, a coarser mesh of k-points may change the gradient by up to a quarter, or by 0.04 × 10²¹ V/m² where it is small.", "Where the asymmetry is near 1, Vzz's sign and axis say little.", "The remaining notes are on the crystal's structure and ground state.", "The crystal's relaxation moved far from the starting structure.", "The ground state's bands, in r²SCAN+rVV10, touch or overlap only slightly, and that functional can close a real gap."]}, "run_times": {"this_property": ["r²SCAN+rVV10 single point with electric field gradients, 2 runs (8 atoms): 16 s (990 k-points) and 33 s (1,980 k-points) on 16 vCPUs (AMD EPYC).", "r²SCAN+rVV10 single point (8 atoms, 448 k-points): 14 s on 16 vCPUs (AMD EPYC).", "Together these used 17 vCPU-minutes."]}}